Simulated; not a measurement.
{"formula": "Ti2CuAu", "space_group": "P4/mmm", "property": "relaxed structure and formation energy", "method": {"name": "r²SCAN", "program": "our DFT code", "known_error": "On alloys and other crystals with few anions or none in our tests, it missed measured formation enthalpies by 0.05 eV per atom and volumes by 1.5% on average. Its competing phases and elements may have used any of our builds. Put on one zero, their energies agreed within 0.13 meV per atom in nine of ten, but about one magnetic run in fifty ended in another state."}, "notes": ["A learned potential took the relaxation's first steps, and DFT finished it. No distortion of lower symmetry was looked for, except any that an order of spins or orbitals brings, so the crystal may be unstable against one.", "The values with spin–orbit coupling rest on a further run, with no atom moved and the spins started along c. All the others leave it out. In our tests on six compounds, our DFT code and VASP differed by 0.01 eV per atom on average in the coupling's effect on the formation energy.", "The hull is built from a list of measured and predicted phases of these elements, in the same method. Most of those were relaxed by a learned potential and then loosely by DFT, which in a few left the potential's cell as it was.", "In our tests the cohesive energies of 22 transition metals missed by 0.4 eV per atom on average, and a compound carries its elements' errors in proportion.", "The states at the Fermi level are averaged over about 0.1 eV.", "The formation energy is relative to ω-Ti (lower in r²SCAN than its usual form), fcc Cu and fcc Au.", "r²SCAN can give a metal moments that are too large, or that the real one lacks, and can choose the wrong order."], "structure": {"cell": {"a": 3.952, "c": 3.972}, "sites": [["Ti", "2e", 0, 0.5, 0.5], ["Cu", "1a", 0, 0, 0], ["Au", "1c", 0.5, 0.5, 0]], "relaxed_in": "r²SCAN", "before_relaxation": {"source": "a calculated one from the Alexandria database", "space_group": "P4/mmm", "cell": {"a": 3.915, "c": 4.077}, "sites": [["Ti", "2e", 0, 0.5, 0.5], ["Cu", "1a", 0, 0, 0], ["Au", "1c", 0.5, 0.5, 0]]}}, "values": {"formation_energy_eV_per_atom": -0.274, "energy_above_hull_meV_per_atom": 50, "cohesive_energy_eV_per_atom": 4.45, "band_gap_eV": 0.0, "states_at_fermi_level_per_eV_per_atom": 0.73, "unenhanced_sommerfeld_coefficient_mJ_per_K2_per_mol_of_atoms": 1.72, "density_g_per_cm3": 9.54, "volume_Å3_per_atom": 15.51, "magnetic_order": "antiferromagnetic", "kind_of_order_is_decided_in_this_method": true, "net_moment_μB_per_formula_unit": 0.0, "formation_energy_with_spin_orbit_eV_per_atom": -0.303, "band_gap_with_spin_orbit_eV": 0.0, "states_at_fermi_level_with_spin_orbit_per_eV_per_atom": 0.72, "dimensions_of_bonding": 3, "is_polar": false, "nearest_neighbours_Å": {"Cu–Au": 2.79, "Ti–Ti": 2.79}, "neighbours": {"Ti": "4 Ti at 2.79 Å, 4 Cu at 2.80 Å and 4 Au at 2.80 Å [cuboctahedron]", "Cu": "4 Au at 2.79 Å and 8 Ti at 2.80 Å [cuboctahedron]", "Au": "4 Cu at 2.79 Å and 8 Ti at 2.80 Å [cuboctahedron]"}, "shortest_distances_of_other_pairs_Å": {"Cu–Cu": 3.95, "Au–Au": 3.95}, "lowest_mixture_of_other_formulas": [{"formula": "TiAu", "space_group": "Pmma", "share_of_atoms": 0.375, "formation_energy_eV_per_atom": -0.478, "structure_is_from": "the Materials Project"}, {"formula": "TiCu2", "space_group": "Cmcm", "share_of_atoms": 0.375, "formation_energy_eV_per_atom": -0.129, "structure_is_from": "the Materials Project"}, {"formula": "Ti3Au", "space_group": "Pm-3n", "share_of_atoms": 0.25, "formation_energy_eV_per_atom": -0.387, "structure_is_from": "the Materials Project"}], "energy_above_that_mixture_meV_per_atom": 50}, "notes_on_the_results": {"notes": ["Another structure of this formula, one from OQMD in space group P4mm, lies 44 meV per atom below the crystal. That structure has a formation energy of −0.318 eV per atom and 15.5 Å³ per atom, and is listed with 4 atoms in its primitive cell. On its own mesh of k-points, that structure's gap is zero in r²SCAN."]}, "run_times": {"relaxation_and_ground_state": ["The learned potential PET-MAD, first guess at the structure, which DFT may not use (4 atoms): 12 s on 4 vCPUs (AMD EPYC).", "Our DFT code, r²SCAN single point, 13 runs: from 6 s (4 atoms, 768 k-points, spin-polarised, light settings) to 61 s (16 atoms, 192 k-points, spin-polarised, light settings) on 4 vCPUs, summing to 4.1 min.", "Our DFT code, r²SCAN single point, 3 runs (spin-polarised): from 18 s (16 atoms, 196 k-points, light settings) to 40 s (8 atoms, 1,728 k-points) on 16 vCPUs (Intel Xeon), summing to 97 s.", "Our DFT code, r²SCAN relaxation (4 atoms, 588 k-points, spin-polarised, 6 steps): 15 s on 4 vCPUs (Intel Xeon).", "Our DFT code, r²SCAN relaxation, 5 runs (spin-polarised): from 18 s (4 atoms, 3,380 k-points, 5 steps) to 37 s (16 atoms, 864 k-points, 6 steps) on 16 vCPUs, summing to 2.0 min.", "Our DFT code, r²SCAN single point, 2 runs (spin-polarised, light settings): 32 s (4 atoms, 686 k-points) and 39 s (8 atoms, 384 k-points) on 4 vCPUs.", "Our DFT code, r²SCAN single point with band energies (8 atoms, 1,728 k-points, bands at 178 k-points, spin-polarised): 46 s on 16 vCPUs (Intel Xeon).", "Our DFT code, r²SCAN single point with density of states (8 atoms, 144 k-points, 1,152-point k-mesh for the density of states, spin-polarised): 14 s on 16 vCPUs (Intel Xeon).", "Our DFT code, r²SCAN+SOC single point with density of states (8 atoms, 144 k-points, 1,152-point k-mesh for the density of states): 37 s on 16 vCPUs (Intel Xeon).", "Together these used 1.8 vCPU-hours."]}}